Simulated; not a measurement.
{"formula": "PrAs2", "space_group": "P2_1/c", "property": "effective masses", "method": {"name": "r²SCAN without spin–orbit coupling or phonons, as the bare bands' conductivity masses, averaged over each edge's carriers at 300 K", "program": "Our DFT code and BoltzTraP2 26.3.1"}, "notes": ["A carrier's mass is the harmonic mean over directions.", "The distance to the next band is the least at one k-point, among the states within 0.1 eV of the edge.", "Real 4f levels, which are left out, can lie within the gap, and then take the place of a band edge.", "Coordinates of k are in the reciprocal axes of the conventional cell.", "The remaining notes are on the crystal's structure and ground state.", "Pr is calculated as trivalent, with its 4f electrons held in the core, so their moment and levels are left out. Its PAW file is pslibrary's, regenerated with an added f projector that was set by agreement with VASP."], "caution": "Some of these results are doubtful; see the notes after them.", "values": {"electron_mass_mₑ": 0.4, "electron_masses_by_direction_mₑ": {"at 21° from the normal to the bc plane": 0.22, "along b": 0.48, "at 2° from [10−1]": 1.0}, "electron_density_of_states_mass_mₑ": 0.97, "effective_density_of_conduction_states_at_300_K_per_cm3": 2.4e+19, "conduction_bottom_at": "zone-boundary point k = (0, 0.5, 0.5)", "distance_to_the_next_conduction_band_eV": 0.0, "hole_mass_mₑ": 0.38, "hole_masses_by_direction_mₑ": {"along b": 0.24, "at 28° from [101]": 0.3, "at 20° from [10−1]": 2.0}, "hole_density_of_states_mass_mₑ": 0.71, "effective_density_of_valence_states_at_300_K_per_cm3": 1.5e+19, "valence_top_at": "zone-boundary point k = (0.5, 0, 0)", "distance_to_the_next_valence_band_eV": 0.66}, "structure": {"cell": {"a": 4.181, "b": 6.936, "c": 10.625, "beta": 106.41}, "sites": [["Pr", "4e", 0.0872, 0.1889, 0.3584], ["As", "4e", 0.2808, 0.6229, 0.4516], ["As", "4e", 0.4638, 0.146, 0.6682]], "relaxed_in": "r²SCAN", "starting_structure": "a calculated one from the Materials Project"}, "ground_state": {"method": "r²SCAN", "program": "our DFT code", "energy_above_hull_meV_per_atom": 15, "magnetic_order_without_4f_moments": "none"}, "notes_on_the_results": {"notes": ["Two bands meet at the conduction bottom.", "The gap of these bands, 0.15 eV, is well under HSE06's, 0.29, so a light band's mass is probably too light.", "The remaining notes are on the crystal's structure and ground state.", "Learned potentials relaxed some other structures of this formula and put them higher, and DFT didn't calculate them, so one may still be lower.", "In r²SCAN, a gap as narrow as this crystal's is often half the real one, or less."], "on_the_method": {"known_error": "These bands' gap is far from HSE06's, which our tests don't cover, and a light band's mass can then be off by a factor of two or more."}}, "run_times": {"this_property": ["Our DFT code, r²SCAN single point with band energies, 6 runs (12 atoms, 72 k-points): from 12 s (bands at 87 k-points) to 29 s (bands at 320 k-points) on 16 vCPUs (AMD EPYC), summing to 2.1 min.", "Our DFT code, r²SCAN single point with band energies (12 atoms, 72 k-points, bands at 1 k-point): 20 s on 4 vCPUs (AMD EPYC).", "BoltzTraP2, band interpolation and Boltzmann transport (12 atoms, 3 bands, 643 irreducible k-points): 36 s on 4 vCPUs (AMD EPYC).", "Together these used 37 vCPU-minutes."]}}